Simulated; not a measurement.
{"formula": "AgHgCdCl5", "space_group": "C2/c", "property": "relaxed structure and formation energy", "method": {"name": "r²SCAN+rVV10", "program": "dft"}, "notes": ["The values with spin–orbit coupling rest on a further run, with no atom moved. All the others leave it out.", "The hull is built from a list of measured and predicted phases of these elements, in the same method. Most of those were relaxed by a learned potential and then loosely by DFT, which in a few left the potential's cell as it was.", "In our tests the cohesive energies of 22 transition metals missed by 0.4 eV per atom on average, and a compound carries its elements' errors in proportion.", "A label such as Cl1 counts that element's sites, in the structure's order.", "Our list of phases has no other structure of this formula, so none was compared.", "r²SCAN+rVV10 puts Cu's and Ag's filled d levels too high, so such a compound's gap is typically 1 to 2 eV too narrow, and can close."], "values": {"formation_energy_eV_per_atom": -0.942, "energy_above_hull_meV_per_atom": 79, "cohesive_energy_eV_per_atom": 2.42, "band_gap_eV": 1.95, "gap_is_direct": true, "least_direct_gap_eV": 1.95, "density_g_per_cm3": 4.53, "volume_Å3_per_atom": 27.43, "magnetic_order": "none", "formation_energy_with_spin_orbit_eV_per_atom": -0.937, "band_gap_with_spin_orbit_eV": 1.94, "least_direct_gap_with_spin_orbit_eV": 1.94, "dimensions_of_bonding": 3, "is_polar": false, "nearest_neighbours_Å": {"Hg–Cl": 2.4, "Ag–Cl": 2.46, "Cd–Cl": 2.53}, "neighbours": {"Ag": "5 Cl (1 at 2.46, 2 at 2.55 and 2 at 2.95 Å)", "Hg": "4 Cl (2 at 2.40 and 2 at 2.74 Å, the nearest two 160° apart) [HgCl₄, with angles of 78, 95, 100 and 160°]", "Cd": "6 Cl (2 at 2.53, 2 at 2.65 and 2 at 2.68 Å) [CdCl₆ octahedron]", "Cl1": "1 Ag at 2.46 Å and 2 Cd at 2.65 Å", "Cl2": "1 Cd at 2.53 Å, 1 Ag at 2.55 Å and 1 Hg at 2.74 Å", "Cl3": "1 Hg at 2.40 Å, 1 Cd at 2.68 Å and 1 Ag at 2.95 Å"}, "shortest_distances_of_other_pairs_Å": {"Ag–Cd": 3.82}, "lowest_mixture_of_other_formulas": [{"formula": "CdCl2", "space_group": "R-3m", "share_of_atoms": 0.375, "formation_energy_eV_per_atom": -1.429, "structure_is_from": "the Materials Project"}, {"formula": "HgCl2", "space_group": "Pnma", "share_of_atoms": 0.375, "formation_energy_eV_per_atom": -0.845, "structure_is_from": "the Materials Project"}, {"formula": "AgCl", "space_group": "Fm-3m", "share_of_atoms": 0.25, "formation_energy_eV_per_atom": -0.673, "structure_is_from": "the Materials Project"}], "energy_above_that_mixture_meV_per_atom": 79}, "structure": {"cell": {"a": 10.068, "b": 9.818, "c": 9.911, "beta": 116.36}, "sites": [["Ag", "4e", 0, 0.0314, 0.25], ["Hg", "4e", 0, 0.4388, 0.25], ["Cd", "4c", 0.25, 0.25, 0], ["Cl", "4e", 0, 0.7805, 0.25], ["Cl", "8f", 0.111, 0.2224, 0.1576], ["Cl", "8f", 0.2035, 0.4809, 0.4925]], "relaxed_in": "r²SCAN+rVV10", "before_relaxation": {"source": "a calculated one from the Alexandria database", "space_group": "C2/c", "cell": {"a": 10.233, "b": 10.558, "c": 10.127, "beta": 117.92}, "sites": [["Ag", "4e", 0, 0.0444, 0.25], ["Hg", "4e", 0, 0.4185, 0.25], ["Cd", "4c", 0.25, 0.25, 0], ["Cl", "4e", 0, 0.8078, 0.25], ["Cl", "8f", 0.1134, 0.2255, 0.1628], ["Cl", "8f", 0.2026, 0.4995, 0.4846]]}}, "notes_on_the_results": {"notes": ["DFT reaches this structure both by itself and after a learned potential has taken the relaxation's first steps. No distortion of lower symmetry was looked for, except any that an order of spins or orbitals brings, so the crystal may be unstable against one.", "Through its 5 Cl, Ag shares edges with 1 Hg and 2 Cd, and corners with 2 Hg and 2 Cd. Through its 4 Cl, Hg shares an edge with 1 Ag, and corners with 2 Ag and 4 Cd. Through its 6 Cl, Cd shares edges with 2 Ag, and corners with 2 Ag, 4 Hg and 2 Cd (Cd–Cl–Cd 167°).", "The formation energy is relative to fcc Ag, solid Hg, hcp Cd and Cl₂ molecules.", "No moments survive from a start with parallel spins.", "The band gap is direct, at Γ."], "on_the_method": {"known_error": "On compounds with a large volume per atom in our tests, it missed measured formation enthalpies by 0.06 eV per atom and volumes by 1.7% on average. Its competing phases and elements may have used any of our builds. Put on one zero, their energies agreed within 0.13 meV per atom in nine of ten, but about one magnetic run in fifty ended in another state."}}, "run_times": {"relaxation_and_ground_state": ["The learned potential PET-MAD, first guess at the structure, which DFT may not use (16 atoms): 15 s on 4 vCPUs (AMD EPYC).", "r²SCAN+rVV10 single point, 3 runs (16 atoms): from 7 s (30 k-points, spin-polarised) to 20 s (3×3×3 k-mesh, spin-polarised) on 16 vCPUs (Intel Xeon), summing to 42 s.", "r²SCAN+rVV10 single point (16 atoms, 16 k-points): 15 s on 4 vCPUs (Intel Xeon).", "r²SCAN+rVV10 relaxation, 3 runs (16 atoms): from 11 s (16 k-points, 3 steps) to 19 s (30 k-points, 6 steps) on 16 vCPUs (Intel Xeon), summing to 42 s.", "r²SCAN+rVV10 single point with band energies (16 atoms, 30 k-points, bands at 72 k-points): 14 s on 16 vCPUs (Intel Xeon).", "r²SCAN+rVV10 single point with band energies (16 atoms, 30 k-points, bands at 5 k-points): 22 s on 4 vCPUs (Intel Xeon).", "r²SCAN+rVV10+SOC single point with band energies (16 atoms, 16 k-points, bands at 10 k-points): 22 s on 16 vCPUs (Intel Xeon).", "Together these used 35 vCPU-minutes."]}}